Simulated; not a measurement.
{"formula": "Na3Ca2RhO6", "space_group": "C2/m", "property": "electric field gradients and quadrupole couplings", "method": {"name": "r²SCAN", "program": "dft", "known_error": "In our tests on 74 crystals, none a known magnet or with a U, 83 quadrupole couplings lay typically 10% from the measured ones, but small ones can be far off, and in four salts with nearly degenerate d orbitals Fe's Mössbauer splittings were mostly 1.6 to 3 times too large."}, "notes": ["The gradients are for atoms at rest. Vzz is the tensor's principal value of largest size. A coupling is the size of eQVzz/h, for the isotope's tabulated quadrupole moment Q (Stone, IAEA, INDC(NDS)-0833, 2021). A site's number counts its element's sites in the structure's order.", "The gradients are those of the magnetic state, whose order, uneven filling of the orbitals or slight distortion can give a site a gradient or an asymmetry that the structure's symmetry forbids. Where it makes a site's atoms differ, the largest is given. An NQR line leaves out the hyperfine field of that order, which would split it.", "The remaining notes are on the crystal's structure and ground state.", "r²SCAN can choose the wrong magnetic order, or give one to a crystal that really has none."], "caution": "The crystal's structure or ground state is in some doubt; see the notes after the results.", "values": {"sites": {"Na1": {"Vzz_1e21_V_per_m2": 2.45, "asymmetry": 0.79, "Vzz_axis": "at 89° to its shortest bond (to O)", "isotope": "23Na", "quadrupole_coupling_size_MHz": 6.17, "highest_NQR_line_MHz": 3.39}, "Na2": {"Vzz_1e21_V_per_m2": -1.36, "asymmetry": 0.13, "Vzz_axis": "towards a neighbouring O", "isotope": "23Na", "quadrupole_coupling_size_MHz": 3.43, "highest_NQR_line_MHz": 1.72}, "Ca": {"Vzz_1e21_V_per_m2": 2.53, "asymmetry": 0.01, "isotope": "43Ca", "quadrupole_coupling_size_MHz": 2.5, "highest_NQR_line_MHz": 0.536}, "Rh": {"Vzz_1e21_V_per_m2": 13.3, "asymmetry": 0.04}, "O1": {"Vzz_1e21_V_per_m2": 7.32, "asymmetry": 0.03, "isotope": "17O", "quadrupole_coupling_size_MHz": 4.53, "highest_NQR_line_MHz": 1.36}, "O2": {"Vzz_1e21_V_per_m2": 11.0, "asymmetry": 0.33, "isotope": "17O", "quadrupole_coupling_size_MHz": 6.81, "highest_NQR_line_MHz": 2.0}}}, "structure": {"cell": {"a": 5.652, "b": 9.797, "c": 5.721, "beta": 109.16}, "sites": [["Na", "2a", 0, 0, 0], ["Na", "4g", 0, 0.337, 0], ["Ca", "4h", 0, 0.1694, 0.5], ["Rh", "2d", 0, 0.5, 0.5], ["O", "4i", 0.2849, 0, 0.7027], ["O", "8j", 0.2214, 0.3525, 0.7185]], "relaxed_in": "r²SCAN", "starting_structure": "a calculated one from the Alexandria database"}, "ground_state": {"method": "r²SCAN", "program": "dft", "energy_above_hull_meV_per_atom": 16, "magnetic_order": "antiferromagnetic"}, "notes_on_the_results": {"notes": ["The remaining notes are on the crystal's structure and ground state.", "Without a U, the gap in r²SCAN of a compound with moments on an open d shell can be several times too narrow.", "The ground state leaves out spin–orbit coupling, which is strong on Rh, and can change or remove the moments, and with them the order and any gap."]}, "run_times": {"this_property": ["r²SCAN single point with electric field gradients (24 atoms, 147 k-points, spin-polarised): 26 s on 16 vCPUs (AMD EPYC)."]}}